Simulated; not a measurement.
{"formula": "Cd2SnSiAs4", "space_group": "I-4", "property": "point defect", "of": {"defect": "C on As's site"}, "method": {"name": "r²SCAN+rVV10 supercell at one k-point, searched from several starting structures in PBEsol, corrected for its size, and set against HSE06's band edges", "program": "VASP 6.6.1, with our DFT code for the band edges and the permittivity, and pydefect 0.10.1 for the correction", "known_error": "Twenty-four acceptors' levels were 0.26 eV from measured ones on average, and mostly too deep; formation energies were 0.5 eV off for Schottky and Frenkel pairs, nearly all in halides, and a like calculation of neutral oxygen vacancies was 0.8 eV off."}, "notes": ["Charges from +1 to −1 were calculated, in a supercell of 48 atoms whose images lie 11.1 Å apart. There, at one mean-value k-point, away from Γ, VASP relaxed eight defect structures with PBEsol, and then, with r²SCAN+rVV10, the best at each charge that the defect held. A relaxation stops, often at its first step in the second functional, once it is predicted to gain under 4 meV more in the first or 8 meV in the second, and that gain is counted. One that runs out of steps may have up to 50 meV left. The size correction (after Kumagai and Oba) uses a static permittivity of 15.1 to 15.3 by axis.", "Only the nearest neighbours are listed, so longer bonds may be left out."], "caution": "Some of these results are doubtful; see the notes after them.", "values": {"host_band_gap_eV": 0.91, "stable_charges": [0, -1], "transition_levels": [{"charges": "0/-1", "above_valence_band_eV": 0.02, "below_conduction_band_eV": 0.9, "kind": "shallow acceptor"}], "formation_energy_with_fermi_level_at_valence_band_top_eV": {"0": 3.2, "-1": 3.22}, "formation_energy_with_fermi_level_in_mid_gap_eV": 2.76, "growth_for_these_energies": {"favours_the_defect": "most", "chemical_potentials_from_elements_at_0_K_eV": {"C": -0.29, "As": -0.1}, "in_equilibrium_with": ["solid CdSnAs₂ from the Materials Project", "solid CdAs from the Materials Project", "solid SiC from the Materials Project"]}}, "structure": {"cell": {"a": 6, "c": 11.447}, "sites": [["Cd", "2a", 0, 0, 0], ["Cd", "2c", 0, 0.5, 0.25], ["Sn", "2b", 0, 0, 0.5], ["Si", "2d", 0, 0.5, 0.75], ["As", "8g", 0.2279, 0.2697, 0.6333]], "relaxed_in": "r²SCAN+rVV10", "starting_structure": "a calculated one, made by putting other elements into a structure from the Materials Project or the Crystallography Open Database and relaxing it with the learned potential PET-OMat"}, "ground_state": {"method": "r²SCAN+rVV10", "program": "our DFT code", "energy_above_hull_meV_per_atom": 2, "magnetic_order": "none"}, "notes_on_the_results": {"notes": ["Aligned by the mean electrostatic potential, HSE06's valence-band top lies 0.16 eV below r²SCAN+rVV10's, and its conduction-band bottom 0.18 eV above r²SCAN+rVV10's, whose gap is 0.57 eV with the supercell's settings. These values leave out spin–orbit coupling, which narrows the ground state's gap by 0.07 eV. Unless it is said below, a deep level stays put while those edges move, so its depth changes by that edge's shift.", "The level (0/−1) is shallow: no deeper state of its hole was found by a search that began in PBEsol, and a hydrogen-like model with a calculated band mass of 0.28 free-electron masses binds it by roughly 0.017 eV.", "At a charge of −1, it has 1 Si at 1.83 Å, 1 Sn at 2.18 Å and 2 Cd at 2.26 to 2.29 Å, where As had 1 Si at 2.36 Å, 1 Sn at 2.61 Å and 2 Cd at 2.63 to 2.66 Å.", "These energies put the crystal 2 meV per atom above its competing phases of other formulas, which is within the functional's error, so it is taken as level with them, which narrows the chemical potentials' range or fixes them.", "These numbers aren't settled, and are only for information. With the Fermi level at the valence-band top, the formation energy came out at 4.75 eV at a charge of +1.", "The remaining notes are on the crystal's structure and ground state.", "At its size, the gap in r²SCAN+rVV10 is typically 20 to 40% too narrow, by our tests, and can be under half the real one."]}, "run_times": {"this_property": ["Our DFT code, r²SCAN single point, 2 runs (8 atoms): 10 s (4×4×4 k-mesh) and 17 s (200 k-points) on 4 vCPUs (AMD EPYC).", "Our DFT code, r²SCAN single point with band energies, 3 runs (8 atoms, 5×5×5 k-mesh): from 9 s (bands at 4 k-points) to 34 s (bands at 97 k-points) on 4 vCPUs (AMD EPYC), summing to 54 s.", "Our DFT code, HSE06 single point with band energies (8 atoms, 75 k-points, bands at 3 k-points): 76 s on 16 vCPUs (AMD EPYC).", "Our DFT code, r²SCAN DFPT Γ-point phonons, permittivity and Born charges with their ground state (8 atoms, 200 k-points, further k-points of its own for the field's response): 2.5 min on 16 vCPUs (AMD EPYC).", "pydefect, finite-size charge corrections, 7 runs: 2 to 3 s each on 4 vCPUs (AMD EPYC), summing to 15 s.", "Its runs, timed or not, include those on the perfect crystal, and any on an element, but not those behind its hull of competing phases."]}}